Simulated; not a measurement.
{"formula": "Cd2Br3F", "space_group": "C2/m", "property": "lattice thermal conductivity", "of": {"temperature_K": 600}, "method": {"name": "the phonons' Boltzmann equation with three-phonon, four-phonon and isotope scattering, and wave-like tunnelling between branches, on forces from r²SCAN+rVV10", "program": "The DFT code, phono3py 4.13 and FourPhonon 1.3, with our own scripts for the force constants", "known_error": "In our tests near 300 K, some in PBEsol, crystals that were too anharmonic for this method or had imaginary modes came out at 0.3 to 4 times the measured value."}, "notes": ["The crystal is taken as perfectly ordered, and any mixing of its elements on one kind of site, as in a solid solution, would usually lower the conductivity, and greatly if their masses differ widely.", "An element's sites are numbered in the order in which the structure lists them.", "Wavevectors q are in the reciprocal axes of the conventional cell.", "The remaining notes are on the crystal's structure and ground state.", "The gap of a halide in r²SCAN+rVV10 is typically 25 to 35% too narrow, by our tests."], "caution": "Some of these results are doubtful; see the notes after them.", "structure": {"cell": {"a": 17.014, "b": 3.879, "c": 12.653, "beta": 126.3}, "sites": [["Cd", "4i", 0.2174, 0, 0.0981], ["Cd", "4i", 0.2752, 0, 0.6484], ["Br", "4i", 0.0993, 0, 0.1776], ["Br", "4i", 0.3582, 0, 0.5138], ["Br", "4i", 0.3769, 0, 0.0997], ["F", "4i", 0.2272, 0, 0.7792]], "relaxed_in": "r²SCAN+rVV10", "starting_structure": "a calculated one from the Alexandria database"}, "values": {"conductivity_W_per_m_K": null}, "ground_state": {"method": "r²SCAN+rVV10", "program": "dft", "energy_above_hull_meV_per_atom": 49, "magnetic_order": "none"}, "notes_on_the_results": {"notes": ["The conductivity isn't settled, since in displacements as large as thermal motion's at 600 K the cubic forces are 37.0% of the harmonic ones, and we trust force constants of the lattice at rest only up to 30%. The fitted force constants give no imaginary phonon.", "Its phonons' widths are on average 11.1% of their frequencies, where we trust this perturbation theory only up to 8%. Without four-phonon scattering, whose calculated rates are unsure once they are so high, the mean width would be 7.0%. Much of the heat would pass by tunnelling between modes, which this method overestimates in a crystal of weakly bound layers, chains or molecules. The solution itself came to 0.72 W/(m K), as a mean over directions. That and the figures below may be far off, and count as no values. In our tests, crystals that were too anharmonic mostly came out at 0.4 to 0.9 times their measured conductivities, but CuI at 4 times. The force constants were fitted to the forces in 118 randomly displaced supercells, with Born charges found by perturbation theory with r²SCAN.", "By direction, the solution came to 0.40 W/(m K) along a, 1.21 along b and 0.75 along c, and its principal values are 0.20, 0.75 and 1.21. The lowest lies along the normal to b and c. The lowest isn't settled, since much of it is tunnelling between modes, which this method overestimates across weakly bound layers or chains.", "The heat capacity is 1.46 MJ/(m³ K). In displacements as large as classical thermal motion's, the cubic forces are 37% of the harmonic ones. The strongest bonds set that figure, which says little of a loosely held atom. Over all the modes, most of which carry little heat, the phonons' widths are on average 11.1% of their frequencies, and would be 7.0% without four-phonon scattering. Four-phonon collisions make 26% of the scattering of those that carry the heat.", "Half of the heat is carried by phonons below 34 cm⁻¹, and nine tenths below 78, in a spectrum that reaches 337 and whose widest gap runs from 194 to 224. Half is carried by free paths of over 5.0 nm, in modes that hold 2.6% of the heat capacity. Half is carried by phonons that are faster than 1.4 km/s, and half by those that live longer than 3.1 ps. These medians follow whichever modes still carry the heat, so more scattering can raise them.", "By frequency, in steps of 20 cm⁻¹ from zero, the shares of the heat are 30, 28, 18, 15, 4 and 2%, with 3% above 120. By branch, counted from the lowest at each wavevector, the first 6 carry 14, 22, 14, 4, 7 and 5%, and the other 30 together 34%.", "These are the 8 modes with the largest shares of the heat on this mesh of 850 wavevectors, each with its number of equivalent wavevectors, its frequency, speed and lifetime, and their joint share: branch 3 at q = (1/5, 1/17, 0), ×4, 18 cm⁻¹, 3.2 km/s, 10 ps, 1.7%; branch 2 at q = (0, 1/17, 0), ×2, 9 cm⁻¹, 1.8 km/s, 47 ps, 1.4%; branch 2 at q = (1/5, 0, −1/5), ×2, 9 cm⁻¹, 1.7 km/s, 43 ps, 1.3%; branch 2 at q = (1/5, 1/17, −1/5), ×4, 12 cm⁻¹, 1.6 km/s, 25 ps, 1.1%; branch 2 at q = (1/5, 0, 0), ×2, 5 cm⁻¹, 1.3 km/s, 71 ps, 1.1%; branch 2 at q = (1/5, 1/17, 0), ×4, 10 cm⁻¹, 1.5 km/s, 26 ps, 1.0%; branch 3 at q = (1/5, 0, −1/5), ×2, 14 cm⁻¹, 2.5 km/s, 15 ps, 1.0%; branch 3 at q = (0, 1/17, 0), ×2, 17 cm⁻¹, 3.4 km/s, 8.8 ps, 1.0%. The modes nearest Γ also stand for the longer waves that the mesh misses, so their shares, and those of the lowest frequencies, depend on the mesh. The four-phonon rates are sampled at random, so the lifetime and share of a mode that is scattered mostly that way can be far off.", "It would be 32% higher without four-phonon scattering, the same with one isotope of each element, and 2% lower by relaxation times, which treat every collision as resisting the flow. Tunnelling between modes gives 24% of it, or 0.17 W/(m K), which is left out of the shares of the heat above. Our own correction for the longest sound waves, which phono3py's mesh samples poorly, gives 6% of the conductivity. In grains of 100 nm, whose walls scatter every phonon, it is 0.66 W/(m K), or 92% as much. That includes 0.17 W/(m K) of tunnelling, which was calculated again with the walls' scattering added to the modes' widths. Of the heat in those grains, tunnelling aside, half is carried below 37 cm⁻¹ and nine tenths below 82, and the lowest three branches carry 45%. Tunnelling isn't calculated again for the mean values without four-phonon scattering and with one isotope of each element, but is held at 0.17 W/(m K).", "By the fitted force constants, the lowest optical mode at Γ is 28 cm⁻¹, with 53% of its kinetic energy on Cd (41% on Cd1 and 12% on Cd2) and 40% on Br (20% on Br3 and 12% on Br1); and the lowest mode of the waves that double the cell, at q = (0, 0, 1/2), is 10 cm⁻¹, with 48% of its kinetic energy on Br (26% on Br3 and 17% on Br1) and 48% on Cd (37% on Cd1 and 11% on Cd2). Under 40 cm⁻¹ the fit can be off by tens of cm⁻¹, and can hide a weak instability. A mode can be low because its atoms are heavy, so these shares needn't show which atom is held most loosely.", "At 600 K its phonons are strongly damped. Heat then also shifts their frequencies, which is left out, and can change the value by a third or more.", "In its harmonic spectrum, by frozen waves, a mode at Γ or on the zone's boundary is too soft, beside the calculation's noise, to be sure of its frequency or that it's real."]}, "run_times": {"this_property": ["Drawing of randomly displaced supercells: 1 s on 4 vCPUs (AMD EPYC).", "r²SCAN+rVV10 single point, 92 runs: from 4 s (60 atoms, 2 k-points) to 23 s (60 atoms, 2×2×2 k-mesh) on 16 vCPUs, summing to 12 min.", "r²SCAN+rVV10 single point, 30 runs: from 9 s to 12 s (both of those: 36 atoms, 4 k-points) on 4 vCPUs (AMD EPYC), summing to 5.2 min.", "r²SCAN DFPT permittivity and Born charges with their ground state (12 atoms, 36 k-points, further k-points of its own for the field's response): 13 s on 16 vCPUs (Intel Xeon).", "phono3py and FourPhonon, phonon Boltzmann transport with three-phonon scattering and randomly sampled four-phonon processes, after a fit of force constants to given forces (12 atoms, 850 three-phonon q-points): 10 min on 16 vCPUs (AMD EPYC).", "Together these used 6.4 vCPU-hours."]}}